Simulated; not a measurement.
{"formula": "Sr8Cu8O17", "space_group": "C2/m", "property": "magnetic ground state among collinear orders", "method": {"name": "r²SCAN", "program": "dft", "known_error": "On oxides and halides that come out as metals without a U in our tests, it told rightly whether a magnet has a net moment or is an antiferromagnet in 25 of 44, and gave moments to 32 of 38 that have no magnetic order. Its competing phases and elements may have used any of our builds. Put on one zero, their energies agreed within 0.13 meV per atom in nine of ten, but about one magnetic run in fifty ended in another state."}, "notes": ["The moments are spins alone, and a site's is that within a sphere whose radius is about 0.4 of its atom's shortest bond.", "A label such as Cu1 counts that element's sites, in the structure's order.", "This is the lowest state found from 11 collinear starts.", "Without a U, r²SCAN can turn an insulating oxide or halide with moments into a metal.", "r²SCAN can give a metal moments that are too large, or that the real one lacks, and can choose the wrong order."], "caution": "Some of these results are doubtful; see the notes after them.", "values": {"magnetic_order": "ferrimagnetic", "kind_of_order_is_decided_in_this_method": false, "net_moment_μB_per_formula_unit": 0.2, "magnetisation_T": 0.006, "site_moments_μB": {"Cu1": -0.1, "Cu2": 0.03, "Cu3": 0.03, "Cu4": 0.11, "O1": -0.05}, "spin_polarisation_at_fermi_level_percent": -11}, "structure": {"cell": {"a": 15.61, "b": 7.761, "c": 8.071, "beta": 118.88}, "sites": [["Sr", "4e", 0.25, 0.25, 0], ["Sr", "4g", 0, 0.2517, 0], ["Sr", "8j", 0.12, 0.2393, 0.5001], ["Cu", "4i", 0.0649, 0, 0.7608], ["Cu", "4i", 0.1886, 0, 0.2464], ["Cu", "4i", 0.3149, 0, 0.7522], ["Cu", "4i", 0.435, 0, 0.2405], ["O", "2c", 0, 0, 0.5], ["O", "4i", 0.0643, 0, 0.2338], ["O", "4i", 0.1971, 0, 0.7661], ["O", "4i", 0.3146, 0, 0.2541], ["O", "4i", 0.4378, 0, 0.7464], ["O", "8j", 0.0674, 0.255, 0.7695], ["O", "8j", 0.1889, 0.2501, 0.2554]], "relaxed_in": "r²SCAN", "starting_structure": "a calculated one from the Materials Project"}, "ground_state": {"method": "r²SCAN", "program": "dft", "energy_above_hull_meV_per_atom": 40}, "notes_on_the_results": {"notes": ["Its moments are too faint for the states to be ranked, so the kind of order isn't decided.", "The polarisation is averaged over about 0.1 eV, and is negative since it favours the minority spin.", "Spins are parallel out to 3.69 Å, and opposed in all of the Cu1–Cu4 pairs at 3.88 Å and in none of the Cu1–Cu1 pairs at 5.15 Å. The pairs that O bridges at over 140° are Cu–O–Cu at 3.69 Å (180°), all parallel; and Cu–O–Cu at 3.88 Å (176°), all opposed."]}}